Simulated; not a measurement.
{"formula": "C15H14O2", "space_group": "P-1", "property": "band gap", "method": {"name": "HSE06, without phonons or spin–orbit coupling, but for the values that name the coupling", "program": "dft", "known_error": ""}, "notes": ["HSE06's band edges were sought on its k-mesh, at points where the ground state's bands lie at or near their edges, and where its own levels pointed to a narrower gap. So a place that symmetry doesn't fix is usually taken from those bands, and is only rough.", "Coordinates of k are in the reciprocal axes of the conventional cell."], "structure": {"cell": {"a": 5.948, "b": 7.783, "c": 12.756, "alpha": 89.63, "beta": 76.48, "gamma": 77.54}, "sites": [["C", "2i", 0.0216, 0.3755, 0.3398], ["C", "2i", 0.0443, 0.1137, 0.1122], ["C", "2i", 0.0388, 0.2119, 0.3848], ["C", "2i", 0.0513, 0.1349, 0.7885], ["C", "2i", 0.1162, 0.9463, 0.1488], ["C", "2i", 0.156, 0.6616, 0.3142], ["C", "2i", 0.1725, 0.4829, 0.3553], ["C", "2i", 0.1973, 0.802, 0.8612], ["C", "2i", 0.2034, 0.1561, 0.4465], ["C", "2i", 0.2218, 0.2051, 0.0455], ["C", "2i", 0.2779, 0.6225, 0.9009], ["C", "2i", 0.2893, 0.0542, 0.7607], ["C", "2i", 0.3396, 0.4252, 0.4157], ["C", "2i", 0.3541, 0.2627, 0.4621], ["C", "2i", 0.3599, 0.8874, 0.7977], ["H", "2i", 0.0753, 0.8725, 0.6291], ["H", "2i", 0.1094, 0.5794, 0.7063], ["H", "2i", 0.1911, 0.2259, 0.9646], ["H", "2i", 0.1866, 0.5268, 0.8768], ["H", "2i", 0.2078, 0.3351, 0.0818], ["H", "2i", 0.215, 0.028, 0.4811], ["H", "2i", 0.2401, 0.6252, 0.9893], ["H", "2i", 0.3021, 0.8808, 0.1298], ["H", "2i", 0.4023, 0.1299, 0.0377], ["H", "2i", 0.4173, 0.1207, 0.7125], ["H", "2i", 0.4561, 0.5102, 0.4251], ["H", "2i", 0.468, 0.5731, 0.8696], ["H", "2i", 0.4829, 0.2194, 0.5099], ["H", "2i", 0.4537, 0.1769, 0.2238], ["O", "2i", 0.0107, 0.6932, 0.2449], ["O", "2i", 0.2552, 0.7696, 0.3394]], "relaxed_in": "r²SCAN+rVV10", "starting_structure": "a measured one from the Crystallography Open Database"}, "values": {"band_gap_eV": 3.89, "gap_type": "indirect", "valence_top_at": "near k = (0.28, 0.52, 0.11)", "conduction_bottom_at": "zone-boundary point k = (0.5, 0, 0.5)", "least_direct_gap_eV": 4.0, "least_direct_gap_at": "near k = (0.46, −0.28, 0.27)", "band_gap_with_spin_orbit_eV": 3.89}, "ground_state": {"method": "r²SCAN+rVV10", "program": "dft", "energy_above_hull_meV_per_atom": 158, "band_gap_eV": 3.12, "magnetic_order": "none"}, "notes_on_the_results": {"notes": ["Spin–orbit coupling doesn't change the gap in r²SCAN on this structure, and so is taken not to change HSE06's.", "The remaining notes are on the crystal's structure and ground state.", "Its volume ends 5% smaller than in the measured structure from which it began. The calculation leaves out thermal and zero-point expansion."]}, "run_times": {"this_property": ["HSE06 single point with band energies (62 atoms, 12 k-points, bands at 9 k-points): 33 s on 16 vCPUs (Intel Xeon).", "r²SCAN single point, 2 runs (62 atoms): 8 s (18 k-points) and 21 s (96 k-points) on 16 vCPUs (Intel Xeon).", "r²SCAN single point with band energies, 3 runs (62 atoms, 18 k-points): from 17 s (bands at 45 k-points) to 43 s (bands at 85 k-points) on 16 vCPUs (Intel Xeon), summing to 1.7 min.", "r²SCAN+SOC single point with band energies (62 atoms, 18 k-points, with a search for the band edges over many further k-points): 36 s on 16 vCPUs (Intel Xeon).", "Together these used 53 vCPU-minutes.", "Of these, the runs added for a study of the band edges with spin–orbit coupling (methods run: r²SCAN, r²SCAN+SOC) used 45 vCPU-minutes.", "A calculation may also rest on runs that weren't added for it."]}}